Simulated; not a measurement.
{"formula": "CsNiF3", "space_group": "P6_3/mmc", "property": "electric field gradients and quadrupole couplings", "method": {"name": "r²SCAN+U (U = 2.4 eV on Ni)", "program": "our DFT code", "known_error": "In our tests on 74 crystals, none a known magnet or with a U, 83 quadrupole couplings lay typically 10% from the measured ones, but small ones can be far off, and in four salts with nearly degenerate d orbitals Fe's Mössbauer splittings were mostly 1.6 to 3 times too large."}, "notes": ["The gradients are for atoms at rest. Vzz is the tensor's principal value of largest size. A coupling is the size of eQVzz/h, for the isotope's tabulated quadrupole moment Q (Stone, IAEA, INDC(NDS)-0833, 2021). A site's number counts its element's sites in the structure's order.", "The gradients are those of the magnetic state, whose order, uneven filling of the orbitals or slight distortion can give a site a gradient or an asymmetry that the structure's symmetry forbids. Where it makes a site's atoms differ, the largest is given. An NQR line leaves out the hyperfine field of that order, which would split it.", "The remaining notes are on the crystal's structure and ground state.", "In our tests on five chlorides and bromides, the gap in r²SCAN with a U was up to 1.5 eV too narrow. We have tested no fluoride, whose gap may be several eV too narrow.", "r²SCAN+U can choose the wrong magnetic order, or give one to a crystal that really has none."], "caution": "Some of these results are doubtful; see the notes after them.", "values": {"sites": {"Cs1": {"Vzz_1e21_V_per_m2": 0.66, "asymmetry": 0.0, "Vzz_axis": "along c", "isotope": "133Cs", "quadrupole_coupling_size_MHz": 0.055, "highest_NQR_line_MHz": 0.012}, "Cs2": {"Vzz_1e21_V_per_m2": 1.61, "asymmetry": 0.0, "Vzz_axis": "along c", "isotope": "133Cs", "quadrupole_coupling_size_MHz": 0.133, "highest_NQR_line_MHz": 0.029}, "Ni1": {"Vzz_1e21_V_per_m2": 0.024, "asymmetry": 0.0, "isotope": "61Ni", "quadrupole_coupling_size_MHz": 0.095, "highest_NQR_line_MHz": 0.048}, "Ni2": {"Vzz_1e21_V_per_m2": -0.026, "asymmetry": 0.0, "isotope": "61Ni", "quadrupole_coupling_size_MHz": 0.103, "highest_NQR_line_MHz": 0.052}, "F1": {"Vzz_1e21_V_per_m2": -6.37, "asymmetry": 0.53}, "F2": {"Vzz_1e21_V_per_m2": 12.0, "asymmetry": 0.01}}}, "structure": {"cell": {"a": 6.046, "c": 14.532}, "sites": [["Cs", "2b", 0, 0, 0.25], ["Cs", "4f", "1/3", "2/3", 0.0951], ["Ni", "2a", 0, 0, 0], ["Ni", "4f", "1/3", "2/3", 0.6539], ["F", "6h", 0.5257, 0.0514, 0.25], ["F", "12k", 0.166, 0.332, 0.5785]], "relaxed_in": "r²SCAN+U (U = 2.4 eV on Ni)", "starting_structure": "a calculated one from the Materials Project"}, "ground_state": {"method": "r²SCAN+U", "program": "our DFT code", "energy_above_hull_meV_per_atom": 15, "magnetic_order": "ferrimagnetic"}, "notes_on_the_results": {"notes": ["The gradient at Ni1 and Ni2 is less sure than the known error says. In our repeats of gradients over 0.3 × 10²¹ V/m² that passed our other checks, our DFT code's and VASP's sizes differed by over a quarter at 17 of 48 sites of Ni and 12 of 44 of Ir, against 4% of all others.", "The remaining notes are on the crystal's structure and ground state.", "The crystal lies 15 meV per atom above another structure of this formula, one from the Materials Project in space group R-3m."]}, "run_times": {"this_property": ["Our DFT code, r²SCAN+U single point with electric field gradients (30 atoms, 108 k-points, spin-polarised): 46 s on 16 vCPUs (Intel Xeon)."]}}